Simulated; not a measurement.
{"formula": "Co2RhGa4", "space_group": "I4/mmm", "property": "magnetocrystalline anisotropy and orbital moments", "method": {"name": "r²SCAN with spin–orbit coupling, in the projected form, by second variation, summed by tetrahedra, without the spins' canting", "program": "dft", "known_error": "On 20 ferromagnetic metals in our tests, given their measured structures and orders, it had the measured easy direction for 16 and the anisotropy constant within a factor of two for 10, but another order can reverse its sign. r²SCAN has no unique form for spins that can tilt. On 60 random magnets with small cells, in the DFT code but with smearing, older PAW data and coarser k-meshes, the spin–orbit part in its multicollinear form, which we trust less, differed from the projected form's by a median of 21%, and had the other sign for 6."}, "notes": ["The anisotropy is for 0 K, and includes the dipolar energy. We haven't tested the orbital moments against measurements.", "The remaining notes are on the crystal's structure and ground state.", "r²SCAN puts the magnetic metals Cr, Fe and Co too low in energy beside many of their compounds, so one that has been made can seem unstable, most of all where that element is among its competing phases.", "r²SCAN can give a metal moments that are too large, or that the real one lacks, and can choose the wrong order."], "structure": {"cell": {"a": 5.849, "c": 5.654}, "sites": [["Co", "4c", 0, 0.5, 0], ["Rh", "2a", 0, 0, 0], ["Ga", "8f", 0.25, 0.25, 0.25]], "relaxed_in": "r²SCAN", "starting_structure": "a calculated one from the Alexandria database"}, "values": {"anisotropy_constant_MJ_per_m3": -0.35, "anisotropy_energy_meV_per_magnetic_atom": -0.11, "easy_plane_at_right_angles_to": "c", "direction_is_clear_of_the_k_point_error": true, "orbital_moments_μB": {"spins along c": {"Co": 0.035}, "spins along a": {"Co": 0.052}}}, "ground_state": {"method": "r²SCAN", "program": "dft", "energy_above_hull_meV_per_atom": 64, "magnetic_order": "antiferromagnetic"}, "notes_on_the_results": {"notes": ["In the calculated order, spins are opposed in all of the Co–Co pairs at 2.83 Å. The real crystal's pattern can be another.", "Spin–orbit coupling is added to the collinear state by second variation. In r²SCAN the spin moments within atomic spheres are Co ±1.09 μB.", "The spins lie in the plane at right angles to c. Along c they cost 0.106 meV per magnetic atom more, so K = −0.353 MJ/m³, to within about 0.019 from the k-points and how they are summed.", "In meV per magnetic atom, the energy along a less that along c is made of −0.101 from spin–orbit coupling in second variation with smearing, −0.001 from removing the smearing and −0.004 from the dipolar fields between the atoms (without a sample's shape). Half the change in each element's spin–orbit energy is Co −0.080, Rh +0.007, Ga −0.024. That splits what two elements cause together equally between them, and would add up to the first part if second order were exact.", "Orbital moments are means over a site's atoms, projected on orthogonalised (Löwdin) atomic orbitals, in second variation, and positive where parallel to the atom's spin.", "The dipolar part is summed over the spin density of the run without spin–orbit coupling. It leaves out each atom's field on itself, taking an atom to be all the points that lie nearest to it.", "In its projected form, r²SCAN sees the spin density only along the direction that is being tested, so a tilt of the spins away from that direction has no exchange field. Symmetry lets the spins cant when they lie along some of these directions. The projected form leaves out the energy of that canting, which can exceed the whole anisotropy, and reverse its sign.", "The finest k-mesh has 4,096 points. The directions' energies are summed on it by tetrahedra, which have no smearing but converge more slowly with the k-mesh. The density, the spin and orbital moments and the elements' shares have a Gaussian smearing of 0.1 eV. The PAW data and the cutoff, of 561 eV, are the defaults of the DFT code."]}, "run_times": {"this_property": ["r²SCAN single point (7 atoms, 8×8×8 k-mesh, spin-polarised): 51 s on 4 vCPUs (Intel Xeon).", "NumPy and SciPy, dipolar sum over the spin density: 6 s on 4 vCPUs (Intel Xeon).", "r²SCAN single point with force-theorem magnetic anisotropy, continued from the converged state (7 atoms, 8×8×8 k-mesh, 16×16×16 k-mesh for the non-self-consistent bands, spin-polarised): 7.1 min on 4 vCPUs (Intel Xeon).", "Together these used 32 vCPU-minutes."]}}